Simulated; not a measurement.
{"formula": "Sr2Rh4InGa3", "space_group": "P-4m2", "property": "orbital make-up of the electronic states", "method": {"name": "r²SCAN, with Löwdin's projections of the states", "program": "our DFT code", "known_error": "In our tests on 61 crystals, our DFT code and VASP agreed within 0.05 eV on a centre and 1 point on a share nine times in ten, but another choice of orbitals often changes a share by 10 to 60% of itself, and typically moves a centre by 0.1 eV, or by 0.3 for an early metal's d and 0.7 for a metal's p."}, "notes": ["Our DFT code projects the states on free atoms' orbitals, made orthogonal by Löwdin's method, and our own script averages over energy, so counts and shares are approximate.", "A shell's centre is the mean energy of the middle 80% of its filled states, over all its element's atoms, and its marks are the means around their 10% and 90% points. Its count includes its share of the bonds, so a formally empty shell has one too.", "Energies are from the Fermi level, and states are counted down to −12 eV, or −17 for In 5s, In 5p, Ga 4s and Ga 4p. A shell may have gaps between its marks, so its centre is a mean and needn't be a level. Weight in a distant band can pull a mark far out, and the centre too.", "Densities of states are of both spins, and are converged to about 5%, except beside narrow peaks and in dips. Those at the Fermi level are averaged over about 0.1 eV, so beside a steep edge they take in its tail.", "The rest of the states lies in shells that aren't named, such as most elements' outer s, or in no orbital, as between the atoms. Most metals' empty p shells aren't projected on, so their neighbours' counts and shares take in part of that weight.", "The empty d shell of Sr is projected on for the shares, and not for the counts.", "The d shell of Sr is wide enough to take in part of the neighbours' states, so its weight at the Fermi level can be too high.", "These states are calculated without spin–orbit coupling, which would split In 5p."], "structure": {"cell": {"a": 4.396, "c": 10.227}, "sites": [["Sr", "2g", 0, 0.5, 0.2343], ["Rh", "1a", 0, 0, 0], ["Rh", "1b", 0.5, 0.5, 0], ["Rh", "2g", 0, 0.5, 0.6372], ["In", "1c", 0.5, 0.5, 0.5], ["Ga", "1d", 0, 0, 0.5], ["Ga", "2g", 0, 0.5, 0.885]], "relaxed_in": "r²SCAN", "starting_structure": "a calculated one from the Alexandria database"}, "values": {"filled_shells": {"Rh 4d": {"electrons_per_atom": 8.6, "centre_eV": -2.14, "lower_mark_eV": -3.7, "upper_mark_eV": -1.1}, "In 5s": {"electrons_per_atom": 1.2, "centre_eV": -5.96, "lower_mark_eV": -8.2, "upper_mark_eV": -2.1}, "In 5p": {"electrons_per_atom": 2.0, "centre_eV": -3.16, "lower_mark_eV": -7.0, "upper_mark_eV": -0.7}, "Ga 4s": {"electrons_per_atom": 1.3, "centre_eV": -6.61, "lower_mark_eV": -7.9, "upper_mark_eV": -2.9}, "Ga 4p": {"electrons_per_atom": 2.1, "centre_eV": -2.73, "lower_mark_eV": -4.8, "upper_mark_eV": -0.6}}, "states_at_the_fermi_level_per_eV_per_atom": 0.41, "mean_states_per_eV_per_atom_in_ranges_from_the_fermi_level": {"−1.5 to 0 eV": 0.7, "−0.3 to 0 eV": 0.38, "0 to 0.3 eV": 0.41, "0 to 1.5 eV": 0.47}, "shares_at_the_fermi_level_percent": {"Rh 4d": 39, "Ga 4p": 27, "Sr 4d": 12, "In 5p": 8, "Ga 4s": 4, "In 5s": 2, "the rest": 8}, "states_at_the_fermi_level_per_eV_per_atom_of_its_element": {"Sr 4d": 0.25, "Rh 4d": 0.39, "In 5s": 0.078, "In 5p": 0.34, "Ga 4s": 0.057, "Ga 4p": 0.37}}, "ground_state": {"method": "r²SCAN", "program": "our DFT code", "energy_above_hull_meV_per_atom": 40, "magnetic_order": "none"}, "notes_on_the_results": {"notes": ["Within 1.5 eV of the Fermi level the density of states, per eV and atom and averaged over about 0.1 eV, is highest (2.31) at the lower end of that range. Within 1.5 eV of the Fermi level it is lowest (0.34) at −0.60 eV."]}, "run_times": {"this_property": ["Our DFT code, r²SCAN single point with density of states, 2 runs (10 atoms, 256 k-points, 1,575-point k-mesh for the density of states): 32 to 49 s each on 16 vCPUs (AMD EPYC).", "Of these, the runs added for the analysis of the shells (methods run: r²SCAN) used 13 vCPU-minutes.", "Of these, the runs added for the analysis of the Fermi level (methods run: r²SCAN) used 8.5 vCPU-minutes.", "A calculation may also rest on runs that weren't added for it."]}}